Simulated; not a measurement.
{"formula": "Sn4TeSe3", "space_group": "Pm", "property": "band gap", "method": {"name": "HSE06, without phonons or spin–orbit coupling, but for the values that name the coupling", "program": "dft", "known_error": "In our tests on 27 semiconductors to which it gave under 1 eV, HSE06 missed the measured gap by 0.2 eV on average."}, "notes": ["HSE06's band edges were sought on its k-mesh, at points where the ground state's bands lie at or near their edges, and where its own levels pointed to a narrower gap. So a place that symmetry doesn't fix is usually taken from those bands, and is only rough.", "The change that spin–orbit coupling makes to the gap is from HSE06 made self-consistent with it.", "In our tests on 16 gaps under 4 eV, HSE06 with the coupling was 0.2 eV narrower than measured on average, and it can be 1 eV narrower in an ionic crystal.", "Coordinates of k are in the reciprocal axes of the conventional cell."], "structure": {"cell": {"a": 4.674, "b": 4.191, "c": 11.659, "beta": 90.09}, "sites": [["Sn", "1a", 0, 0, 0], ["Sn", "1a", 0.2414, 0, 0.518], ["Sn", "1b", 0.4394, 0.5, 0.271], ["Sn", "1b", 0.7477, 0.5, 0.7769], ["Te", "1a", 0.8777, 0, 0.2507], ["Se", "1a", 0.3613, 0, 0.7504], ["Se", "1b", 0.3802, 0.5, 0.0362], ["Se", "1b", 0.8557, 0.5, 0.5462]], "relaxed_in": "r²SCAN+rVV10", "starting_structure": "a calculated one from the Materials Project"}, "values": {"band_gap_eV": 0.86, "gap_type": "indirect", "valence_top_at": "near k = (0.43, 0, 0.3)", "conduction_bottom_at": "near k = (0, 0.33, 0)", "least_direct_gap_eV": 1.2, "least_direct_gap_at": "near k = (0.42, 0, 0.25)", "band_gap_with_spin_orbit_eV": 0.76, "least_direct_gap_with_spin_orbit_eV": 1.11}, "ground_state": {"method": "r²SCAN+rVV10", "program": "dft", "energy_above_hull_meV_per_atom": 14, "band_gap_eV": 0.71, "band_gap_with_spin_orbit_eV": 0.62, "magnetic_order": "none"}, "run_times": {"this_property": ["HSE06 single point with band energies, 2 runs (8 atoms): 25 s (18 k-points, bands at 3 k-points) and 67 s (72 k-points, bands at 9 k-points) on 16 vCPUs (AMD EPYC).", "HSE06+SOC single point with band energies (8 atoms, 18 k-points, bands at 3 k-points): 2.6 min on 16 vCPUs (AMD EPYC).", "Together these used 66 vCPU-minutes."]}}